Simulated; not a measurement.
{"formula": "ZrCo2Ni", "space_group": "Cmcm", "property": "magnetic ground state among collinear orders", "method": {"name": "r²SCAN", "program": "dft", "known_error": "On metals of V to Ni other than oxides and halides in our tests, it told rightly whether a magnet has a net moment or is an antiferromagnet in 82 of 96, made strong magnets' net moments 14% too large on average, and gave moments to 13 of 22 that have no magnetic order. Its competing phases and elements may have used any of our builds. Put on one zero, their energies agreed within 0.13 meV per atom in nine of ten, but about one magnetic run in fifty ended in another state."}, "notes": ["The moments are spins alone, and a site's is that within a sphere whose radius is about 0.4 of its atom's shortest bond.", "r²SCAN puts the magnetic metals Cr, Fe and Co too low in energy beside many of their compounds, so one that has been made can seem unstable, most of all where that element is among its competing phases.", "Plain r²SCAN's moments in the antiferromagnetic metals that we tested were about right where the measured ones are large, but 1 to 2 μB too high where those are about 2 μB or less. Plain r²SCAN also gives moments, small or large, to many metals that have no magnetic order."], "caution": "Some of these results are doubtful; see the notes after them.", "values": {"magnetic_order": "antiferromagnetic", "kind_of_order_is_decided_in_this_method": true, "net_moment_μB_per_formula_unit": 0.0, "site_moments_μB": {"Zr": [0.04, -0.04], "Co": [1.56, -1.56]}, "list_of_orders": [{"order": "the ground state's order (spins opposed in none of the Co–Co pairs at 2.48 Å, none at 2.56 Å and all at 4.11 Å)", "energy_meV_per_magnetic_atom": -18.2}, {"order": "parallel spins", "energy_meV_per_magnetic_atom": 0}, {"order": "spins opposed in none of the Co–Co pairs at 2.48 Å, 1/3 at 2.56 Å and half at 4.11 Å", "energy_meV_per_magnetic_atom": 43}, {"order": "spins opposed in none of the Co–Co pairs at 2.48 Å, 2/3 at 2.56 Å and all at 4.11 Å", "energy_meV_per_magnetic_atom": 73}, {"order": "spins opposed in all of the Co–Co pairs at 2.48 Å, none at 2.56 Å and half at 4.11 Å", "energy_meV_per_magnetic_atom": 135}]}, "structure": {"cell": {"a": 5.04, "b": 9.632, "c": 4.381}, "sites": [["Zr", "4c", 0, 0.1867, 0.25], ["Co", "8g", 0.2541, 0.4308, 0.25], ["Ni", "4c", 0, 0.651, 0.25]], "relaxed_in": "r²SCAN", "starting_structure": "a calculated one from the Open Quantum Materials Database"}, "ground_state": {"method": "r²SCAN", "program": "dft", "energy_above_hull_meV_per_atom": 90}, "notes_on_the_results": {"notes": ["By their coarse meshes of k-points, the list's energies can be several meV off.", "Spins are parallel out to 3.62 Å, and opposed in all of the Co–Co pairs at 4.11 Å and in none at 4.38 Å. The spins form (010) layers 1.3 to 3.5 Å apart, two up and two down.", "This is the lowest state found from 25 collinear starts. The list's distances and energies, per Co, are from rougher runs with fewer k-points, on one structure close to the final one. With the two compared states relaxed and with the full k-points, this state lies 16.8 meV per Co below parallel spins. The list leaves out further states, from +103 up."]}}